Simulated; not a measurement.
{"formula": "MgCd3S4", "space_group": "P-43m", "property": "point defect", "of": {"defect": "Li on Mg's site"}, "method": {"name": "DD-RSH-CAM supercell at one k-point, with the atoms held where r²SCAN+rVV10 left them after a search in PBEsol, and corrected for its size", "program": "VASP 6.6.1, with our DFT code for the band gap and the permittivities, and pydefect 0.10.1 for the correction", "known_error": "Four deep acceptors' levels were 0.4 to 1.2 eV deeper than measured."}, "notes": ["Charges from +3 to −1 were calculated, in a supercell of 48 atoms whose images lie 10.0 Å apart. There, at one mean-value k-point, away from Γ, VASP relaxed 16 defect structures with PBEsol, and then, with r²SCAN+rVV10, the best at each charge that the defect held. A relaxation stops, often at its first step in the second functional, once it is predicted to gain under 4 meV more in the first or 8 meV in the second, and that gain is counted. One that runs out of steps may have up to 50 meV left. The size correction (after Kumagai and Oba) uses a static permittivity of 8.1.", "This Li has no valence electron left to give once the defect's charge is −1, so at +1 the further holes are on the host's atoms. Only the nearest neighbours are listed, so longer bonds may be left out.", "The remaining notes are on the crystal's structure and ground state.", "The gap in r²SCAN+rVV10 is typically 20 to 30% too narrow, by our tests."], "caution": "Some of these results are doubtful; see the notes after them.", "structure": {"cell": {"a": 5.798}, "sites": [["Mg", "1a", 0, 0, 0], ["Cd", "3c", 0, 0.5, 0.5], ["S", "4e", 0.2435, 0.2435, 0.2435]], "relaxed_in": "r²SCAN+rVV10", "starting_structure": "a calculated one from the Alexandria database"}, "values": {"host_band_gap_eV": 3.38, "stable_charges": [1, -1], "transition_levels": [{"charges": "+1/-1", "above_valence_band_eV": 1.03, "below_conduction_band_eV": 2.36}]}, "ground_state": {"method": "r²SCAN+rVV10", "program": "our DFT code", "energy_above_hull_meV_per_atom": 17, "magnetic_order": "none"}, "notes_on_the_results": {"notes": ["VASP then ran DD-RSH-CAM on six of the defect's structures and on the perfect cell, with the atoms held. Those are the states that were stable in r²SCAN or might become so, and the hybrid hasn't tested any other charge. The valence-band top is the perfect cell's highest level, moved by r²SCAN's step from its k-point to the true top, and the gap of 3.4 eV is DD-RSH-CAM's by our DFT code. DD-RSH-CAM's share of exact exchange falls from 100% at short range to 20% at long range, which is the inverse of the crystal's electronic permittivity, and is half way between at 0.4 Å.", "As the Fermi level rises through the gap, the defect's charge goes from +1 to −1. (+1/−1) lies 1.03 eV above the valence-band top and 2.36 eV below the conduction-band bottom. It takes more than one electron at once (negative U), and there the charge 0 lies 0.41 eV higher.", "Counting from the valence-band top, the study from r²SCAN+rVV10's energies, in HSE06's gap of 2.7 eV, has (+1/0) at 0.33 eV; (0/−1) at 0.50 eV. That puts (+1/0) 2.36 eV and (0/−1) 2.20 eV below HSE06's conduction-band bottom. That study's energy at a charge of 0 isn't plain r²SCAN's, whose self-interaction tends to spread a carrier. The trapped hole's energy is taken from its orbital, as calculated in the same structure without that carrier.", "At a charge of −1, it has 4 S at 2.40 to 2.43 Å, where Mg had 4 S at 2.45 Å. At a charge of +1, it has 4 S at 2.29 to 2.41 Å, where Mg had 4 S at 2.45 Å, and lies 0.5 Å off the site, and 2 S atoms have moved 1.0 Å off their sites, and two S have formed a bond of 2.11 Å.", "At a charge of +2, DD-RSH-CAM leaves a force of 1.2 eV/Å, net of any in the perfect cell, on an atom of a localised state that misses being stable by 0.02 eV, so that state might gain up to some tenths of an eV by relaxing. With self-interaction taken out, the study in r²SCAN traps a hole 0.50 eV from the valence-band top, at a charge of 0. Methods can differ by half an eV or more on such a carrier, even on one structure."]}, "run_times": {"this_property": ["Our DFT code, r²SCAN DFPT permittivity and Born charges with their ground state (8 atoms, 5×5×5 k-mesh, further k-points of its own for the field's response): 27 s on 4 vCPUs (AMD EPYC).", "Our DFT code, RPA@r²SCAN dielectric matrix at one q-point with its ground state (8 atoms, 4 k-points, 813 empty bands, 150 eV screening cutoff): 10 s on 16 vCPUs (AMD EPYC).", "Our DFT code, DD-RSH-CAM single point (8 atoms, 54 k-points): 20 s on 16 vCPUs (AMD EPYC).", "Our DFT code, r²SCAN single point, 2 runs (8 atoms): 6 s (54 k-points) and 8 s (256 k-points) on 4 vCPUs (AMD EPYC).", "Our DFT code, r²SCAN single point with band energies, 3 runs (8 atoms): from 7 s (54 k-points, bands at 2 k-points) to 9 s (54 k-points, bands at 19 k-points) on 4 vCPUs (AMD EPYC), summing to 24 s.", "Our DFT code, HSE06 single point (8 atoms, 54 k-points): 14 s on 16 vCPUs (AMD EPYC).", "Our DFT code, r²SCAN DFPT Γ-point phonons, permittivity and Born charges with their ground state (8 atoms, 5×5×5 k-mesh, further k-points of its own for the field's response): 25 s on 16 vCPUs (AMD EPYC).", "pydefect, finite-size charge corrections, 28 runs: 2 to 3 s each on 4 vCPUs (AMD EPYC), summing to 61 s.", "Its runs, timed or not, include those on the perfect crystal, and the semilocal search for the defect's structures."]}}